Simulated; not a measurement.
{"formula": "TiS2", "space_group": "P6_3/mmc", "property": "Bader charges", "method": {"name": "r²SCAN+rVV10, with Bader's analysis of the density", "program": "our DFT code", "known_error": "In our tests on over 100 crystals, our DFT code's and VASP's mean charges of an element differed by 0.01 e in the median, and by about 0.3 e at most, in perchlorates, where our DFT code's match a calculation with all the electrons."}, "notes": ["A Bader charge is not an oxidation state: in a salt it's usually smaller, and in an alloy it also counts how the atoms share the space.", "Our own script averages the atoms' charges, and gives any maximum of the density on a bond between two like atoms of a non-metal or metalloid to those atoms."], "caution": "The crystal's structure or ground state is in some doubt; see the notes after the results.", "values": {"mean_charges_e": {"Ti": 1.86, "S": -0.93}, "mean_basin_volumes_Å3": {"Ti": 8.6, "S": 27.4}}, "structure": {"cell": {"a": 3.411, "c": 12.595}, "sites": [["Ti", "2a", 0, 0, 0], ["S", "4f", "1/3", "2/3", 0.1115]], "relaxed_in": "r²SCAN+rVV10", "starting_structure": "a calculated one from the Alexandria database"}, "ground_state": {"method": "r²SCAN+rVV10", "program": "our DFT code", "energy_above_hull_meV_per_atom": 27, "magnetic_order": "none"}, "notes_on_the_results": {"notes": ["The remaining notes are on the crystal's structure and ground state.", "The crystal lies 27 meV per atom above another structure of this formula, one from the Materials Project in space group P-3m1.", "In r²SCAN+rVV10, a gap as narrow as this crystal's is often half the real one, or less."]}, "run_times": {"this_property": ["Our DFT code, r²SCAN+rVV10 single point with Bader charges (6 atoms, 363 k-points): 10 s on 4 vCPUs (AMD EPYC)."]}}